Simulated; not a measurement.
{"formula": "Pt6SnBi", "space_group": "P4/mmm", "property": "Mössbauer parameters", "of": {"nucleus": "119Sn"}, "method": {"name": "r²SCAN", "program": "dft", "known_error": "In our tests its isomer shifts missed 27 measured ones by 0.12 mm/s on average, and its splittings were typically a quarter off, and too large for tin(II)."}, "notes": ["The parameters are for atoms at rest. Velocities are for the γ ray of 23.87 keV. The splitting has the sign of eQVzz, for the excited level's tabulated quadrupole moment Q of −132 mb (Stone, IAEA, INDC(NDS)-0833, 2021).", "The isomer shift is against CaSnO₃ or SnO₂, from the density at the nucleus by a straight line that is fitted to the measured shifts of 27 sites. How well it ranks similar crystals hasn't been tested.", "Spin–orbit coupling is left out, which can move the gradients at and beside Pt, Sn and Bi. In our tests it moved some heavy elements' by next to nothing, and Bi's in Bi₂Se₃ by over half."], "structure": {"cell": {"a": 4.095, "c": 8.115}, "sites": [["Pt", "1a", 0, 0, 0], ["Pt", "1b", 0, 0, 0.5], ["Pt", "4i", 0, 0.5, 0.2384], ["Sn", "1c", 0.5, 0.5, 0], ["Bi", "1d", 0.5, 0.5, 0.5]], "relaxed_in": "r²SCAN", "starting_structure": "a calculated one from the Alexandria database"}, "values": {"sites": {"Sn": {"isomer_shift_mm_per_s": 1.33, "quadrupole_splitting_mm_per_s": 0.26, "Vzz_1e21_V_per_m2": -3.19, "asymmetry": 0, "Vzz_axis": "along c"}}}, "ground_state": {"method": "r²SCAN", "program": "dft", "energy_above_hull_meV_per_atom": 99, "magnetic_order": "none"}, "notes_on_the_results": {"notes": ["By Löwdin's projections, Sn's valence shell holds 1.42 s and 2.56 p electrons, of which the p orbital along the axis of Vzz holds 0.87 electrons, and the two across it 0.84 each on average. These counts move charge from anions to cations, so they compare only between sites with like neighbours, and to about 0.03 electron. In our tests an imbalance of under 0.2 electron followed the gradient poorly. In a few test crystals an s electron was worth about +3.6 mm/s of shift, and a p electron −0.4.", "The remaining notes are on the crystal's structure and ground state.", "Spin–orbit coupling takes the ground state's density of states at the Fermi level from 0.43 to 0.55 per eV per atom."]}, "run_times": {"this_property": ["r²SCAN single point with electric field gradients (8 atoms, 2,744 k-points): 21 s on 16 vCPUs (Intel Xeon).", "r²SCAN single point with electric field gradients (8 atoms, 1,352 k-points): 32 s on 4 vCPUs (Intel Xeon).", "r²SCAN single point (8 atoms, 648 k-points): 19 s on 4 vCPUs (AMD EPYC).", "Together these used 9.0 vCPU-minutes."]}}